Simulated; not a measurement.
{"formula": "NbVNi", "space_group": "Imma", "property": "magnetic ordering temperature, exchange couplings and magnons", "method": {"name": "r²SCAN linear response, with a classical Monte Carlo", "program": "The DFT code and UppASD 6.0.2"}, "notes": ["The spins are turned slightly, with all the electrons free to relax, and the energy is mapped on E = −Σ J e·e over pairs of unit vectors, so a positive J favours parallel spins.", "The model leaves out anisotropy, which can hold a collinear order against a small gain.", "The Curie–Weiss temperature is much rougher than an ordering temperature, and can have the wrong sign where couplings compete.", "A coupling's neighbours are the number of such pairs that an atom of its first site has, on average."], "caution": "Some of these results are doubtful; see the notes after them.", "structure": {"cell": {"a": 4.794, "b": 4.988, "c": 6.972}, "sites": [["Nb", "4e", 0, 0.25, 0.623], ["V", "4c", 0.25, 0.25, 0.25], ["Ni", "4a", 0, 0, 0]], "relaxed_in": "r²SCAN", "starting_structure": "a calculated one from the Alexandria database"}, "values": {"curie_temperature_K": null, "mean_field_temperature_K": null, "curie_weiss_temperature_K": 42, "model_keeps_the_order": false, "magnon_bandwidth_meV": null, "mean_spins_with_what_they_induce_μB": {"V": 0.85}, "chief_couplings": [{"pair": "V–V", "distance_Å": 2.4, "neighbours": 2, "J_meV": -4.17}, {"pair": "V–V", "distance_Å": 4.29, "neighbours": 4, "J_meV": 1.44}, {"pair": "V–V", "distance_Å": 4.79, "neighbours": 2, "J_meV": -2.62}, {"pair": "V–V", "distance_Å": 4.91, "neighbours": 4, "J_meV": 1.4}, {"pair": "V–V", "distance_Å": 4.91, "neighbours": 4, "J_meV": 0.09}, {"pair": "V–V", "distance_Å": 4.99, "neighbours": 2, "J_meV": 1.3}, {"pair": "V–V", "distance_Å": 7.19, "neighbours": 2, "J_meV": 1.63}]}, "ground_state": {"method": "r²SCAN", "program": "dft", "energy_above_hull_meV_per_atom": 44, "magnetic_order": "ferromagnetic"}, "notes_on_the_results": {"notes": ["In this calculation it is a metal. The moment on Ni (0.38 μB) counts as induced, and not as a spin. Induced moments are by Hirshfeld's partitioning.", "All of one atom's couplings add up to: V +10.9 meV. The model fades them out between 12 and 24 Å, and each sum is of the faded ones, though the chief couplings are given whole. Couplings that aren't listed change these sums markedly.", "Cooled in UppASD, the model ends in another collinear order, 3.2 meV per spin below this order. That gain is 36.9% of the cooled state's energy. In that state the V–V pairs at 2.40 Å that are parallel in this order have a mean cosine of 0.00, and the V–V pairs at 4.79 Å that are parallel in this order have a mean cosine of −1.00.", "In a classical Monte Carlo (UppASD) the cooled state orders at 45 K, against 67 K in mean field. Since that state isn't the collinear order that was calculated, neither of its temperatures is given as a value. Couplings from small turns may not hold so far from the calculated order, so they suggest only that turning some spins would lower it. Moments this small change their size as they turn, which the model leaves out, so the temperatures may be wrong by a factor of two or more.", "The response is on a k-mesh of 1,331 points, with a smearing of 0.1 eV.", "A metal's distant couplings converge slowly. In our test on 142 metals of up to 16 atoms, by the force theorem, a k-mesh 1.5 times as fine, with the couplings faded out by 36 Å, changed the mean-field temperature by a median 1%. It changed those stiffnesses and magnon speeds that we would give as values by a median 3%, and one in ten by over 14%, and it reversed the order's stability against small turns in 9 of the metals.", "The remaining notes are on the crystal's structure and ground state.", "The crystal lies 44 meV per atom above another structure of this formula, one from our own calculations in space group Ama2.", "DFT often gives a metal weak moments that the real one lacks, so this one's may not be real."]}, "run_times": {"this_property": ["r²SCAN single point (6 atoms, 192 k-points, spin-polarised, light settings): 7 s on 4 vCPUs (Intel Xeon).", "r²SCAN single point with exchange couplings (6 atoms, 11×11×11 k-mesh, spin-polarised): 31 min on 8 vCPUs (Intel Xeon).", "UppASD, classical Heisenberg Monte Carlo temperature scan with the model's ground state (2 spins and 1,378 couplings per cell, supercells of some thousands of spins): 6.8 min on 4 vCPUs (AMD EPYC).", "Together these used 4.6 vCPU-hours."]}}